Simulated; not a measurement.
{"title": "Si₃H₈(g) → SiH(SiH₃)₂* + H*, at an adatom and the nearest rest atom (bare Si and bare Si) on Si(111)-2×2 with adatoms", "sort": "dissociative adsorption", "process": "epitaxy on Si from the vapour, or its doping, pretreatment or contamination", "equation": "Si₃H₈(g) → SiH(SiH₃)₂* + H*", "surface": "Si(111)-2×2 with adatoms: one adatom over a second-layer atom (the T4 site) and one rest atom in each 2×2 unit, as a model of the clean face's larger reconstruction. It is clean. The site is an adatom and the nearest rest atom (Si and Si), which are bare. In the equation, * marks a group on the surface.", "molecules": ["trisilane"], "series": [{"series": "dissociative adsorption, as the reaction changes (crystal: Si; face: (111)-2×2 with adatoms; cover of the other sites: none; at an adatom and the nearest rest atom (bare Si and bare Si))", "what_changes": "the reaction", "here": "Si₃H₈(g) → SiH(SiH₃)₂* + H*"}, {"series": "dissociative adsorption, as the face changes (reaction: Si₃H₈(g) → SiH(SiH₃)₂* + H*; crystal: Si; cover of the other sites: none)", "what_changes": "the face", "here": "(111)-2×2 with adatoms, at an adatom and the nearest rest atom (bare Si and bare Si)"}, {"series": "dissociative adsorption, as the crystal changes (reaction: Si₃H₈(g) → SiH(SiH₃)₂* + H*; face: (111)-2×2 with adatoms; cover of the other sites: none; site: an adatom and the nearest rest atom)", "what_changes": "the crystal", "here": "Si, at an adatom and the nearest rest atom (bare Si and bare Si)"}], "method": {"slab": "The slab has 8 atomic layers, and was built at the bulk's r²SCAN+rVV10 lattice constants. Its lowest two layers are held, as is the underside's ending of H. The top's reconstruction and cover were chosen, and weren't tested against others. For this record DFT relaxed all but the 36 held atoms of the slab's 111 (Si₉₉H₁₂), in a periodic cell of 13.31 by 13.31 Å at 60° (1.54 nm²) that is 30 Å high. Any DFT that went into making the slab beforehand, as for its lattice constants, was done in our DFT code, another plane-wave PAW code.", "dft": "Plane-wave PAW DFT in VASP 6.6.1, with a cutoff of 500 eV, a 2×2 mesh of k-points shifted from Γ by 0.5 and 0.5 of a step, Gaussian smearing of 0.02 eV and a dipole correction. Each gas is one molecule in a box, at the same cutoff. The PAW datasets are VASP's H_GW and Si, whose projectors are applied in real space on slabs. Structures were converged on r²SCAN+rVV10's own forces, to 0.03 eV/Å unless a doubt says otherwise, by our optimiser, in which a learned potential only chooses the next point, or for some of this step's minima by a preconditioned L-BFGS on DFT's forces alone. Each energy is then a single point from a fresh start, with its total moment held at a whole number. Where a closed shell on a slab had orbitals that polarise easily, or a narrow gap, a start with opposed moments was tried too, and a triplet if that won, if the gap was narrow or, in r²SCAN+rVV10, if one atom had filled and empty levels close together. A molecule with a small gap was tried at other total moments. Other methods began from r²SCAN+rVV10's moments, and on a slab kept an open shell's total. The lowest state is given, and that search can miss a lower one. The values in HSE06-D3(BJ), rev-vdW-DF2 and RPBE are such single points on r²SCAN+rVV10's structures, and not those methods' own minima or saddles. RPBE has no dispersion term, so can put a state that dispersion binds, as it does a large adsorbed molecule, far too high. Short launches in RPBE start each run, seed its spins, and print the charges of r²SCAN+rVV10's orbitals, which they then hold still. Their energies and forces, of which VASP can warn, aren't used.", "search": "Paths were searched with the potential PET-MAD (PET-MAD-S 1.6, learned from r²SCAN without spin), with D3(BJ) added. From 4 choices of reacting atoms it relaxed 145 poses with the bonds half made, tried to climb from 21 of them to saddles, and drove the bonds from 10 other starts, and found 14 paths, repeats included. The choices were of these sorts: SiH(SiH₃)₂ goes to the Si adatom and H to the Si rest atom; SiH(SiH₃)₂ goes to the Si rest atom and H to the Si adatom. 6 of the lowest paths were then tried in DFT. The record gives one that runs downhill from the gas if there is one, and otherwise the lowest, preferring those without side reactions. Each saddle has a negative curvature in DFT, and was followed down on both sides. A lower path, or another reaction altogether, may exist. Any barrier between the gas and the path's start wasn't searched for in DFT. For the adsorbed gas, DFT also began from a like step's form, with this step's elements put in and relaxed on a learned potential.", "zero_point_terms": "They are harmonic, from the vibrations of 20 atoms at and around the reacting bonds, with all the others held. Each is for r²SCAN+rVV10's own states, and needn't suit a method whose value is between others. DFT's are from central differences of 0.03 Å, which soften the turning of an X–H, so that a free H₂'s or HF's reads up to about 200i cm⁻¹. "}, "known_errors": ["This sort of step missed our check against measurements. Against 3 measured activation energies of hydrides' and HCl's sticking on Si(001) and Ge(001), with zero-point terms added and the lowest of our mechanisms for each, r²SCAN+rVV10 was off by 0.33 eV on average (98% of their mean size), and too low in each. On the same structures the error was 0.26 eV (77%) in HSE06-D3(BJ), 0.21 eV (62%) in rev-vdW-DF2, 0.19 eV (57%) in RPBE. An apparent activation energy of sticking is only a rough measure of the saddle's energy from the gas. These checks, and any counts of repeated searches, are from calculations in our DFT code, another code. On our DFT code's structures for 81 cases, VASP's barriers and energies differed from that code's by a mean 0.016 eV in r²SCAN+rVV10 (1.4% of their mean size), by 0.009 eV or less in HSE06-D3(BJ) and RPBE (under 1%), and by 0.031 eV in rev-vdW-DF2 (3%). In the 38 quickest of 64 cases that were repeated whole, r²SCAN+rVV10's values differed by a median 0.013 eV (1%). But three of those searches ended with another path or site, and had values up to fourfold, or 1.5 eV, apart.", "In 94 random steps of this kind, a second search with two to four times the tries found a path more than 0.1 eV lower, or one with no barrier, in 6, where barriers averaged 1.0 eV. Six slower ones hadn't ended, and neither search can find a mechanism that wasn't among its routes.", "In our DFT code, a finer k-mesh moved barriers and reaction energies by under 0.01 eV on average (under 1%), and by 0.17 eV at most.", "Energies are electronic ones, extrapolated to no smearing, with no zero-point, thermal or entropy terms and no spin–orbit coupling. They hold for this slab and coverage, and the slab's size wasn't varied for this case."], "reacting_bonds": {"site_and_mechanism": "SiH(SiH₃)₂ goes to the Si adatom and H to the Si rest atom", "bonds_to_form": ["Si112–Si110", "H121–Si3"], "bonds_to_break": ["Si112–H121"]}, "outcome": "One saddle was found on the path.", "values": [{"quantity": "barrier", "definition": "The energy of the saddle less that of the adsorbed complex. The path itself starts 0.08 eV above the latter, and no barrier between those two was calculated.", "eV": {"r²SCAN+rVV10": 0.64, "HSE06-D3(BJ)": 0.69, "rev-vdW-DF2": 0.63, "RPBE": 0.66}, "agreement": "The slab's 3 methods with dispersion span 0.06 eV, or 9% of r²SCAN+rVV10's value.", "zero_point_term_to_add_eV": {"r²SCAN+rVV10": -0.09}}, {"quantity": "saddle's energy from the gas", "definition": "The energy of the saddle less that of the reactants apart. It's negative where the saddle lies below the gas's level.", "eV": {"r²SCAN+rVV10": 0.14, "HSE06-D3(BJ)": -0.07, "rev-vdW-DF2": 0.06, "RPBE": 0.9}, "agreement": "The slab's 3 methods with dispersion disagree on the sign, and span 0.21 eV, or 150% of r²SCAN+rVV10's value. RPBE, without dispersion, has the same sign as r²SCAN+rVV10.", "zero_point_term_to_add_eV": {"r²SCAN+rVV10": -0.07}}, {"quantity": "reverse barrier", "definition": "The energy of the saddle less that of the path's end.", "eV": {"r²SCAN+rVV10": 2.33, "HSE06-D3(BJ)": 2.41, "rev-vdW-DF2": 2.09, "RPBE": 2.31}, "agreement": "The slab's 3 methods with dispersion span 0.32 eV, or 14% of r²SCAN+rVV10's value.", "zero_point_term_to_add_eV": {"r²SCAN+rVV10": -0.12}}, {"quantity": "largest rise", "definition": "Each method's own largest rise from one state to a later one, between the reactants and the products, among the states that it calculated. In r²SCAN+rVV10 it's from the adsorbed complex to the saddle.", "eV": {"r²SCAN+rVV10": 0.64, "HSE06-D3(BJ)": 0.69, "rev-vdW-DF2": 0.63, "RPBE": 0.9}, "agreement": "The slab's 3 methods with dispersion span 0.06 eV, or 9% of r²SCAN+rVV10's value.", "zero_point_term_to_add_eV": {"r²SCAN+rVV10": -0.09}}, {"quantity": "adsorption energy", "definition": "The energy of the adsorbed complex less that of the reactants apart. It's negative where the gas binds, before it reacts. Only places near the reacting sites were searched.", "eV": {"r²SCAN+rVV10": -0.5, "HSE06-D3(BJ)": -0.76, "rev-vdW-DF2": -0.57, "RPBE": 0.24}, "agreement": "The slab's 3 methods with dispersion agree on the sign, and span 0.26 eV, or 52% of r²SCAN+rVV10's value. RPBE, without dispersion, has the opposite sign to r²SCAN+rVV10.", "zero_point_term_to_add_eV": {"r²SCAN+rVV10": 0.02}}, {"quantity": "reaction energy", "definition": "The energy of the path's end less that of the reactants apart. It's negative where the step releases energy. The product is the minimum in which this path ends, and may not be the lowest.", "eV": {"r²SCAN+rVV10": -2.19, "HSE06-D3(BJ)": -2.48, "rev-vdW-DF2": -2.03, "RPBE": -1.41}, "agreement": "The slab's 3 methods with dispersion agree on the sign, and span 0.45 eV, or 21% of r²SCAN+rVV10's value. RPBE, without dispersion, has the same sign as r²SCAN+rVV10.", "zero_point_term_to_add_eV": {"r²SCAN+rVV10": 0.05}}], "rate_constants": {"about": "log₁₀ of rates in s⁻¹ over one saddle at one site, by harmonic transition-state theory. Each takes its method's energies, and r²SCAN+rVV10's quantum vibrations of the atoms that the zero-point terms cover, with those under 50 cm⁻¹ raised to that. The spread is that of the methods with dispersion. It isn't the whole error, since tunnelling, other paths, anharmonic motion and the other atoms' entropy are left out. None is given where a barrier is too low for the theory, or from a molecule that the method binds by under 3kT. They haven't been checked against measurements, and aren't rates of growth or etching.", "tables": [{"of": "From the gas over the saddle. It's for a free site and an ideal gas at 1 Torr, and holds while adsorbed molecules mostly desorb again. None is given where they would mostly fill the site.", "rates": [{"celsius": 400, "log10_per_second": {"r²SCAN+rVV10": 0.1, "HSE06-D3(BJ)": 1.7, "rev-vdW-DF2": 0.7, "RPBE": -5.6}, "spread_in_decades": 1.6}, {"celsius": 600, "log10_per_second": {"r²SCAN+rVV10": 0.5, "HSE06-D3(BJ)": 1.7, "rev-vdW-DF2": 0.9, "RPBE": -3.9}, "spread_in_decades": 1.2}, {"celsius": 800, "log10_per_second": {"r²SCAN+rVV10": 0.7, "HSE06-D3(BJ)": 1.7, "rev-vdW-DF2": 1.1, "RPBE": -2.8}, "spread_in_decades": 1.0}, {"celsius": 1000, "log10_per_second": {"r²SCAN+rVV10": 0.9, "HSE06-D3(BJ)": 1.8, "rev-vdW-DF2": 1.3, "RPBE": -2.1}, "spread_in_decades": 0.9}]}, {"of": "From the adsorbed complex over the saddle. The molecule can desorb instead, so this doesn't rank gases by how readily they react.", "rates": [{"celsius": 400, "log10_per_second": {"r²SCAN+rVV10": 8.2, "HSE06-D3(BJ)": 7.8, "rev-vdW-DF2": 8.3, "RPBE": null}, "spread_in_decades": 0.5}, {"celsius": 600, "log10_per_second": {"r²SCAN+rVV10": 9.2, "HSE06-D3(BJ)": 8.9, "rev-vdW-DF2": 9.3, "RPBE": null}, "spread_in_decades": 0.4}, {"celsius": 800, "log10_per_second": {"r²SCAN+rVV10": 9.9, "HSE06-D3(BJ)": 9.6, "rev-vdW-DF2": 9.9, "RPBE": null}, "spread_in_decades": 0.3}, {"celsius": 1000, "log10_per_second": {"r²SCAN+rVV10": 10.3, "HSE06-D3(BJ)": 10.1, "rev-vdW-DF2": 10.3, "RPBE": null}, "spread_in_decades": 0.2}]}, {"of": "Backwards from the path's end over the saddle.", "rates": [{"celsius": 400, "log10_per_second": {"r²SCAN+rVV10": -3.5, "HSE06-D3(BJ)": -4.1, "rev-vdW-DF2": -1.6, "RPBE": -3.3}, "spread_in_decades": 2.5}, {"celsius": 600, "log10_per_second": {"r²SCAN+rVV10": 0.4, "HSE06-D3(BJ)": 0.0, "rev-vdW-DF2": 1.9, "RPBE": 0.6}, "spread_in_decades": 1.9}, {"celsius": 800, "log10_per_second": {"r²SCAN+rVV10": 2.9, "HSE06-D3(BJ)": 2.5, "rev-vdW-DF2": 4.0, "RPBE": 3.0}, "spread_in_decades": 1.5}, {"celsius": 1000, "log10_per_second": {"r²SCAN+rVV10": 4.6, "HSE06-D3(BJ)": 4.3, "rev-vdW-DF2": 5.5, "RPBE": 4.7}, "spread_in_decades": 1.2}]}]}, "notes": ["A separate search over sites and conformers found no product of this equation alone that lies more than 0.05 eV below this path's.", "HSE06-D3(BJ)'s exact exchange is on VASP's coarser grid (PRECFOCK = Fast). "], "states": {"about": "All of these are r²SCAN+rVV10's, unless a key names another method. An atom's number is its place in the cell, and a bonded neighbour is any atom within about 1.3 times the sum of the covalent radii, which at a saddle can be a mere contact. Energies count from the surface before the step, with any arriving gas far away. An imaginary wavenumber is from DFT's curvature along a direction that the optimiser's model gave, so its size is roughly a lower limit. Stiff vibrations are the harmonic ones above 1300 cm⁻¹, of the atoms around the reacting bonds alone. A slab's gap and edges are those of the whole thin slab at its k-points, surface states and underside included, so they aren't the material's own. Those points omit Γ, so they can overstate even the slab's gap, and serve only to compare states. Where a molecule has no bound empty level, its LUMO is a state of its box. The dipole is the whole cell's, and is positive where its positive end is on top. Bader's charges are left out where their basins were doubtful, and on a slab with covalent bonds between like atoms, where their signs can mislead. Hirshfeld's are on another scale, and are usually several times smaller. ", "in_order": [{"state": "the surface before the step", "is": "a minimum", "bonded_neighbours_Å": {"Si3": "Si17 2.35, Si15 2.35, Si14 2.35", "Si110": "Si16 2.40, Si2 2.47, Si4 2.47, Si6 2.47"}, "hirshfeld_charges_e": {"Si3": -0.12, "Si110": 0.06}, "gap_eV": {"r²SCAN+rVV10": 0.78, "HSE06-D3(BJ)": 1.11}, "band_edges_from_the_vacuum_eV": {"r²SCAN+rVV10": {"highest_filled": -5.12, "lowest_empty": -4.34}, "HSE06-D3(BJ)": {"highest_filled": -5.26, "lowest_empty": -4.16}}, "dipole_e_Å": -0.23}, {"state": "the arriving gas", "is": "a molecule of Si₃H₈", "lengths_Å": {"Si112–H121": 1.49}, "stiff_vibrations_per_cm": [2190, 2198, 2204, 2209, 2217, 2219, 2221, 2222], "bonded_neighbours_Å": {"Si112": "H121 1.49, H122 1.49, Si117 2.33, Si113 2.33", "H121": "Si112 1.49"}, "hirshfeld_charges_e": {"Si112": 0.14, "H121": -0.07}, "homo_lumo_gap_eV": {"r²SCAN+rVV10": 6.36, "HSE06-D3(BJ)": 6.9}}, {"state": "the adsorbed complex", "is": "a minimum off the path, the lowest that was found with the gas whole, which may lie at another site", "energy_eV": -0.5, "lengths_Å": {"Si112–H121": 1.49, "Si113–Si3": 3.56, "Si112–Si3": 3.68}, "stiff_vibrations_per_cm": [2155, 2175, 2178, 2186, 2195, 2196, 2200, 2204], "bonded_neighbours_Å": {"Si3": "Si17 2.35, Si15 2.35, Si14 2.35", "Si112": "H121 1.49, H122 1.49, Si117 2.34, Si113 2.34", "Si113": "H115 1.49, H116 1.49, H114 1.49, Si112 2.34", "H121": "Si112 1.49"}, "hirshfeld_charges_e": {"Si3": -0.07, "Si112": 0.12, "Si113": 0.18, "H121": -0.08}, "gap_eV": {"r²SCAN+rVV10": 0.74, "HSE06-D3(BJ)": 1.08}, "dipole_e_Å": -0.31}, {"state": "the path's start", "is": "a minimum", "energy_eV": -0.42, "lengths_Å": {"Si112–Si110": 3.85, "H121–Si3": 3.73, "Si112–H121": 1.49}, "stiff_vibrations_per_cm": [2168, 2180, 2189, 2192, 2204, 2206, 2210, 2215], "bonded_neighbours_Å": {"Si3": "Si17 2.35, Si15 2.35, Si14 2.36", "Si110": "Si16 2.40, Si2 2.46, Si6 2.46, Si4 2.47", "Si112": "H121 1.49, H122 1.49, Si117 2.34, Si113 2.34", "H121": "Si112 1.49"}, "hirshfeld_charges_e": {"Si3": -0.11, "Si110": 0.07, "Si112": 0.13, "H121": -0.08}, "gap_eV": {"r²SCAN+rVV10": 0.75, "HSE06-D3(BJ)": 1.08}, "dipole_e_Å": -0.17}, {"state": "the saddle", "is": "a saddle", "energy_eV": 0.14, "lengths_Å": {"Si112–Si110": 2.66, "H121–Si3": 2.07, "Si112–H121": 1.65}, "angles_deg": {"H121–Si112–Si110": 78, "Si112–H121–Si3": 169}, "imaginary_wavenumber_per_cm": 413, "stiff_vibrations_per_cm": [2130, 2172, 2178, 2199, 2202, 2213, 2214], "bonded_neighbours_Å": {"Si3": "Si14 2.34, Si17 2.34, Si15 2.38", "Si110": "Si2 2.42, Si6 2.42, Si16 2.50, Si4 2.59, Si112 2.66", "Si112": "H122 1.50, H121 1.65, Si117 2.34, Si113 2.40, Si110 2.66", "H121": "Si112 1.65"}, "hirshfeld_charges_e": {"Si3": -0.04, "Si110": 0.06, "Si112": 0.08, "H121": -0.07}, "gap_eV": {"r²SCAN+rVV10": 0.62, "HSE06-D3(BJ)": 0.88}, "dipole_e_Å": -0.07}, {"state": "the path's end", "is": "a minimum", "energy_eV": -2.19, "lengths_Å": {"Si112–Si110": 2.35, "H121–Si3": 1.49, "Si112–H121": 5.13}, "stiff_vibrations_per_cm": [2149, 2176, 2185, 2191, 2199, 2201, 2206, 2209], "bonded_neighbours_Å": {"Si3": "H121 1.49, Si15 2.34, Si17 2.34, Si14 2.34", "Si110": "Si112 2.35, Si4 2.46, Si2 2.47, Si6 2.47, Si16 2.68", "Si112": "H122 1.49, Si117 2.33, Si113 2.33, Si110 2.35", "H121": "Si3 1.49"}, "hirshfeld_charges_e": {"Si3": 0.05, "Si110": 0.04, "Si112": 0.07, "H121": -0.07}, "gap_eV": {"r²SCAN+rVV10": 0.7, "HSE06-D3(BJ)": 1.0}, "dipole_e_Å": -0.05}]}, "structures": {"about": "Positions in Å of the reacting groups and the atoms that hold them, with the vacuum along +z. The slab is periodic in its plane, so two bonded atoms may be printed a cell apart. The minima and saddles are r²SCAN+rVV10's.", "the path's start": "Si2 8.93 0.09 17.56; Si3 5.55 1.92 18.17; Si4 12.10 1.92 17.56; Si6 8.93 3.74 17.56; Si14 6.58 0.13 17.05; Si15 3.47 1.92 17.05; Si16 9.99 1.92 16.44; Si17 6.59 3.72 17.05; Si110 9.98 1.92 18.84; Si112 8.28 3.42 21.95; Si113 10.62 3.49 22.14; H114 11.18 2.13 22.32; H115 11.23 4.10 20.93; H116 10.96 4.32 23.32; Si117 7.48 5.44 21.10; H118 6.00 5.47 21.08; H119 7.97 6.57 21.93; H120 7.97 5.65 19.71; H121 7.83 2.29 21.09; H122 7.71 3.22 23.31", "the saddle": "Si2 8.94 0.10 17.53; Si3 5.66 1.92 18.03; Si4 12.02 1.93 17.62; Si6 8.95 3.74 17.52; Si14 6.62 0.06 16.99; Si15 3.46 1.93 17.11; Si16 9.99 1.92 16.41; Si17 6.62 3.78 16.99; Si110 9.77 1.92 18.90; Si112 8.01 2.36 20.85; Si113 10.19 2.59 21.83; H114 10.99 1.34 21.76; H115 10.94 3.70 21.18; H116 9.93 2.93 23.26; Si117 7.34 4.59 21.16; H118 5.87 4.70 20.95; H119 7.68 5.09 22.52; H120 8.02 5.44 20.16; H121 7.02 2.00 19.59; H122 7.42 1.46 21.89", "the path's end": "Si2 9.01 0.18 17.63; Si3 5.55 1.93 17.76; Si4 12.00 1.92 17.62; Si6 9.01 3.67 17.62; Si14 6.68 0.02 17.03; Si15 3.34 1.93 17.01; Si16 9.99 1.92 16.38; Si17 6.69 3.83 17.02; Si110 10.00 1.93 19.06; Si112 10.20 2.26 21.37; Si113 12.52 2.42 21.65; H114 13.15 1.15 21.20; H115 13.01 3.53 20.78; H116 12.92 2.69 23.05; Si117 9.07 4.28 21.71; H118 7.65 4.11 21.29; H119 9.11 4.74 23.12; H120 9.70 5.31 20.84; H121 5.54 1.93 19.26; H122 9.62 1.16 22.18"}, "run_times": ["relaxations with the learned potential PET-MAD and D3(BJ) (111 atoms): 51 s on 8 vCPUs (AMD EPYC).", "search for the step's paths with the learned potential PET-MAD and D3(BJ) (122 atoms): 3,498 s on 16 vCPUs (AMD EPYC).", "r²SCAN+rVV10 relaxation in VASP, with the learned potential PET-MAD choosing the steps, 10 runs (111 to 122 atoms): 1,055 to 8,641 s each on 32 vCPUs (AMD EPYC, Intel Xeon).", "r²SCAN+rVV10 single point in VASP, after a rough start in RPBE, 14 runs (111 to 122 atoms): 552 to 5,567 s each on 32 vCPUs (AMD EPYC, Intel Xeon).", "r²SCAN+rVV10 relaxation of a molecule in VASP, with the learned potential PET-MAD choosing the steps (11 atoms): 246 s on 8 vCPUs (Intel Xeon).", "r²SCAN+rVV10 single point of a molecule in VASP, after a rough start in RPBE (11 atoms): 153 s on 8 vCPUs (Intel Xeon).", "r²SCAN+rVV10 search for saddles and their ends in VASP, with the learned potential PET-MAD choosing the steps (122 atoms): 23,191 s on 32 vCPUs (AMD EPYC).", "r²SCAN+rVV10 relaxation in VASP, by a preconditioned L-BFGS (122 atoms): 2,216 s on 32 vCPUs (AMD EPYC).", "rev-vdW-DF2 single point of a molecule in VASP, after a rough start in RPBE (11 atoms): 67 s on 8 vCPUs (AMD EPYC).", "RPBE single point of a molecule in VASP, after a rough start in RPBE (11 atoms): 53 s on 8 vCPUs (Intel Xeon).", "HSE06-D3(BJ) single point of a molecule in VASP, after a rough start in RPBE (11 atoms): 43 s on 8 vCPUs (AMD EPYC).", "rev-vdW-DF2 single point in VASP, after a rough start in RPBE, 5 runs (111 to 122 atoms): 414 to 564 s each on 32 vCPUs (AMD EPYC, Intel Xeon).", "RPBE single point in VASP, after a rough start in RPBE, 5 runs (111 to 122 atoms): 174 to 667 s each on 32 vCPUs (AMD EPYC, Intel Xeon).", "HSE06-D3(BJ) single point in VASP, after a rough start in RPBE, 5 runs (111 to 122 atoms): 2,226 to 7,481 s each on 32 vCPUs (AMD EPYC, Intel Xeon).", "r²SCAN+rVV10 force constants by finite differences in VASP, 5 runs (111 to 122 atoms): 12,602 to 30,810 s each on 32 vCPUs (AMD EPYC).", "r²SCAN+rVV10 force constants by finite differences in VASP (11 atoms): 2,458 s on 8 vCPUs (AMD EPYC).", "search for the lowest product with the learned potential PET-MAD and D3(BJ) (122 atoms): 251 s on 16 vCPUs (Intel Xeon)."]}